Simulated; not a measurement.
{"formula": "SrLaCoMnO6", "space_group": "Cm", "property": "effective masses", "method": {"name": "r²SCAN+U without spin–orbit coupling or phonons, as the bare bands' conductivity masses, averaged over each edge's carriers at 300 K", "program": "The DFT code and BoltzTraP2 26.3.1"}, "notes": ["A carrier's mass is the harmonic mean over directions.", "The distance to the next band is the least at one k-point, among the states within 0.1 eV of the edge.", "The moments are held in their order, which a real crystal may have lost at 300 K. Another order, even of nearly the same energy, can halve or double a heavy mass.", "The magnetic cell is 4 times as large as the crystal's primitive cell. That folds the bands, so the next band can be the same one, brought from another wavevector.", "These masses can depend strongly on the U, and with the same U two codes differed by a quarter in one of our tests. Real carriers in such a crystal may hop as small polarons, which are left out.", "The remaining notes are on the crystal's structure and ground state.", "In our tests on oxides, the gap in r²SCAN with a U missed measured ones by 0.5 eV on average, and was about as often too wide as too narrow.", "r²SCAN+U can choose the wrong magnetic order, or give one to a crystal that really has none.", "With a U, an order of the d orbitals can distort a crystal far more than it really does."], "caution": "Some of these results are doubtful; see the notes after them.", "values": {"electron_mass_mₑ": 9.5, "electron_masses_by_direction_mₑ": {"at 2° from c": 6.8, "along b": 6.9, "at 2° from the normal to the bc plane": 43}, "electron_density_of_states_mass_mₑ": 10, "effective_density_of_conduction_states_at_300_K_per_cm3": 8.5e+20, "distance_to_the_next_conduction_band_of_its_spin_eV": 0.02, "hole_mass_mₑ": 0.96, "hole_masses_by_direction_mₑ": {"along b": 0.58, "along c": 0.74, "normal to the bc plane": 47}, "hole_density_of_states_mass_mₑ": 2.1, "effective_density_of_valence_states_at_300_K_per_cm3": 7.9e+19, "distance_to_the_next_valence_band_of_its_spin_eV": 0.01}, "structure": {"cell": {"a": 9.308, "b": 5.502, "c": 5.547, "beta": 126.2}, "sites": [["Sr", "2a", 0, 0, 0], ["La", "2a", 0.4992, 0, 0.4943], ["Co", "2a", 0.2497, 0, 0.7506], ["Mn", "2a", 0.7498, 0, 0.2503], ["O", "2a", 0.0009, 0, 0.5443], ["O", "2a", 0.4989, 0, 0.9449], ["O", "4b", 0.2237, 0.2607, 0.4689], ["O", "4b", 0.2761, 0.2529, 0.0386]], "relaxed_in": "r²SCAN+U (U = 2.3 eV on Co and 1.7 eV on Mn)", "starting_structure": "a calculated one from the Alexandria database"}, "ground_state": {"method": "r²SCAN+U", "program": "dft", "energy_above_hull_meV_per_atom": 0, "magnetic_order": "antiferromagnetic", "kind_of_order_is_decided_in_this_method": false}, "notes_on_the_results": {"notes": ["The gap of these bands, 1.26 eV, is well under HSE06's, 2.33, but HSE06 can overstate the gaps of such compounds, so either may be the nearer.", "The remaining notes are on the crystal's structure and ground state.", "The crystal's relaxation began in space group F-43m with 10 atoms in the primitive cell, and didn't keep that symmetry."], "on_the_method": {"known_error": "We have no test on magnets or on bands as narrow as its electrons', whose masses depend strongly on the functional and the U, and whose real carriers often hop as small polarons."}}, "run_times": {"this_property": ["r²SCAN+U single point with band energies, 9 runs (40 atoms, 96 k-points, spin-polarised): from 76 s (bands at 1 k-point) to 7.0 min (bands at 272 k-points) on 16 vCPUs (AMD EPYC), summing to 42 min.", "BoltzTraP2, band interpolation and Boltzmann transport (40 atoms, 24 bands, 709 irreducible k-points): 24 s on 4 vCPUs (Intel Xeon).", "Together these used 11 vCPU-hours."]}}